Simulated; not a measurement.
{"formula": "Fe5Pt4", "space_group": "I4/mmm", "property": "optical response and colour of a metal", "method": {"name": "r²SCAN", "program": "dft", "known_error": "In our tests on 21 metals, its reflectance near 633 nm missed the measured one by 4 percentage points in the median, but by 19 to 28 in copper, TiN and AuAl₂, and in an earlier test by 38 in VN."}, "notes": ["The spectrum is that of independent particles, without local fields or spin–orbit coupling. The free electrons' damping isn't calculated, but taken as 0.1 eV. The transitions between bands are smeared by 0.1 eV, and their lifetimes, which would smooth peaks and dips, are left out.", "A reflectance is a flat surface's at normal incidence, and the colour is that of its mirror reflection in daylight. They and ε are means over polarisations. The film is free-standing and has that mean ε, and the sunlight is AM1.5G. The sphere is far smaller than the wavelength, and a value for a range is a mean over photon energy.", "These are the figures of the magnetic order that is given, and can change much with that order. The plasma energy and colour can be far off if the moments are false.", "The lowest plasmon is taken as the first energy at which ε₁ rises through zero with an ε₂ under 2, or under 5 if that zero is sharp.", "The remaining notes are on the crystal's structure and ground state.", "r²SCAN puts the magnetic metals Cr, Fe and Co too low in energy beside many of their compounds, so one that has been made can seem unstable, most of all where that element is among its competing phases.", "r²SCAN can give a metal moments that are too large, or that the real one lacks, and can choose the wrong order."], "structure": {"cell": {"a": 8.024, "c": 3.867}, "sites": [["Fe", "2a", 0, 0, 0], ["Fe", "8i", 0.3327, 0, 0], ["Pt", "8h", 0.3322, 0.3322, 0]], "relaxed_in": "r²SCAN", "starting_structure": "a calculated one from the Alexandria database"}, "values": {"unscreened_plasma_energy_of_free_electrons_eV": 5.21, "least_unscreened_plasma_energy_over_polarisations_eV": 4.87, "polarisation_of_plasmon_and_onset": "none, as they are those of the mean ε", "lowest_plasmon_eV": null, "interband_onset_eV": null, "reflectance_percent": {"450 nm": 58, "550 nm": 60, "633 nm": 62, "650 nm": 61}, "permittivity_at_633_nm": {"ε1": -2.1, "ε2": 31}, "interband_ε2": {"0.5 eV": 49, "0.75 eV": 37, "1 eV": 29, "1.25 eV": 31, "1.5 eV": 26, "2 eV": 30, "3 eV": 19, "5 eV": 6.4}, "plasmonic_quality_−ε1/ε2_at_633_nm": 0.07, "colour_CIELAB": {"L*": 82, "a*": 1, "b*": 2, "C*": 2}, "sunlight_absorbed_by_an_opaque_piece_percent": 38, "daylight_through_a_10_nm_film_percent": 17, "width_of_hyperbolic_range_eV": 0.0, "absorption_of_a_small_sphere_in_water_um2_per_um3": {"400 to 700 nm": 12, "700 to 1350 nm": 4.6}, "mean_interband_ε2_from_800_to_2500_nm": 33}, "ground_state": {"method": "r²SCAN", "program": "dft", "energy_above_hull_meV_per_atom": 74, "magnetic_order": "ferromagnetic"}, "notes_on_the_results": {"notes": ["The free electrons' plasma energy is 5.21 eV (5.4 across c and 4.9 along c). The mean ε₁ first rises through zero at 1.42 eV, but with an ε₂ of 27 that is too damped to count as a plasmon. The mean ε has no plasmon up to 24 eV.", "The mean ε₂ of the transitions between bands is already over 1 at 0.3 eV, the lowest energy that is looked at, so no onset is given.", "At 633 nm, by axis, ε is −3.2 + 31i across c and 0.18 + 32i along c.", "The absorption of a small sphere of it in water has no strong, clear peak between 0.5 and 5 eV, but rises to 82 μm² per μm³ by 5 eV. The sphere's plasmon needs ε₁ near −3.5 and a small ε₂.", "From 1.10 eV to 1.46 eV, ε₁ is negative for one polarisation and positive for another, and that is the widest of several such stretches. But to count as hyperbolic it has to be larger in size than ε₂ in both, and no such range is 0.05 eV wide. Within that stretch it comes nearest at 1.38 eV, where ε is −3.5 + 28i across c and 3.3 + 28i along c.", "The remaining notes are on the crystal's structure and ground state.", "Another structure of this formula, one from Alexandria in space group I4/mmm too but with its atoms arranged differently, lies 12 meV per atom below the crystal."]}, "run_times": {"this_property": ["r²SCAN single point with independent-particle optics (9 atoms, 648 k-points, 171 bands, k·p interpolation between the k-points, spin-polarised): 3.8 min on 4 vCPUs (AMD EPYC)."]}}